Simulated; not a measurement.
{"formula": "SrMgGaGe2", "space_group": "I-4m2", "property": "orbital make-up of the electronic states", "method": {"name": "r²SCAN, with Löwdin's projections of the states", "program": "our DFT code", "known_error": "In our tests on 61 crystals, our DFT code and VASP agreed within 0.05 eV on a centre and 1 point on a share nine times in ten, but another choice of orbitals often changes a share by 10 to 60% of itself, and typically moves a centre by 0.1 eV, or by 0.3 for an early metal's d and 0.7 for a metal's p."}, "notes": ["Our DFT code projects the states on free atoms' orbitals, made orthogonal by Löwdin's method, and our own script averages over energy, so counts and shares are approximate.", "A shell's centre is the mean energy of the middle 80% of its filled states, over all its element's atoms, and its marks are the means around their 10% and 90% points. Its count includes its share of the bonds, so a formally empty shell has one too.", "Energies are from the Fermi level, and states are counted down to −17 eV. A shell may have gaps between its marks, so its centre is a mean and needn't be a level. Weight in a distant band can pull a mark far out, and the centre too.", "Densities of states are of both spins, and are converged to about 5%, except beside narrow peaks and in dips. Those at the Fermi level are averaged over about 0.1 eV, so beside a steep edge they take in its tail.", "The rest of the states lies in shells that aren't named, such as most elements' outer s, or in no orbital, as between the atoms. Most metals' empty p shells aren't projected on, so their neighbours' counts and shares take in part of that weight.", "The empty d shell of Sr is projected on for the shares, and not for the counts.", "The d shell of Sr is wide enough to take in part of the neighbours' states, so its weight at the Fermi level can be too high."], "structure": {"cell": {"a": 4.326, "c": 11.962}, "sites": [["Sr", "2a", 0, 0, 0], ["Mg", "2c", 0, 0.5, 0.25], ["Ga", "2d", 0, 0.5, 0.75], ["Ge", "4e", 0, 0, 0.3859]], "relaxed_in": "r²SCAN", "starting_structure": "a calculated one from the Alexandria database"}, "values": {"filled_shells": {"Ga 4s": {"electrons_per_atom": 1.2, "centre_eV": -6.74, "lower_mark_eV": -10.3, "upper_mark_eV": -2.5}, "Ga 4p": {"electrons_per_atom": 2.4, "centre_eV": -3.81, "lower_mark_eV": -9.2, "upper_mark_eV": -0.7}, "Ge 4s": {"electrons_per_atom": 1.6, "centre_eV": -8.36, "lower_mark_eV": -10.4, "upper_mark_eV": -2.6}, "Ge 4p": {"electrons_per_atom": 3.4, "centre_eV": -2.76, "lower_mark_eV": -6.3, "upper_mark_eV": -0.7}}, "states_at_the_fermi_level_per_eV_per_atom": 0.33, "mean_states_per_eV_per_atom_in_ranges_from_the_fermi_level": {"−1.5 to 0 eV": 0.33, "−0.3 to 0 eV": 0.33, "0 to 0.3 eV": 0.29, "0 to 1.5 eV": 0.29}, "shares_at_the_fermi_level_percent": {"Ge 4p": 50, "Sr 4d": 16, "Ga 4p": 14, "Ge 4s": 8, "Ga 4s": 6, "the rest": 6}, "states_at_the_fermi_level_per_eV_per_atom_of_its_element": {"Sr 4d": 0.27, "Ga 4s": 0.093, "Ga 4p": 0.24, "Ge 4s": 0.068, "Ge 4p": 0.41}}, "ground_state": {"method": "r²SCAN", "program": "our DFT code", "energy_above_hull_meV_per_atom": 52, "magnetic_order": "none"}, "notes_on_the_results": {"notes": ["Within 1.5 eV of the Fermi level the density of states, per eV and atom and averaged over about 0.1 eV, is highest (0.63) at the upper end of that range. Within 1.5 eV of the Fermi level it is lowest (0.15) at +0.55 eV."]}, "run_times": {"this_property": ["Our DFT code, r²SCAN single point with density of states, 2 runs (5 atoms, 9×9×9 k-mesh, 16×16×16 k-mesh for the density of states): 66 to 68 s each on 4 vCPUs (AMD EPYC).", "Of these, the runs added for the analysis of the shells (methods run: r²SCAN) used 4.4 vCPU-minutes.", "Of these, the runs added for the analysis of the Fermi level (methods run: r²SCAN) used 4.5 vCPU-minutes.", "A calculation may also rest on runs that weren't added for it."]}}